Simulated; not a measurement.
{"formula": "MnPtZn", "space_group": "Imm2", "property": "plasma frequency and Fermi velocity", "method": {"name": "r²SCAN", "program": "The DFT code and BoltzTraP2 26.3.1", "known_error": "In our tests on 28 metals, its plasma frequencies missed the measured ones by 13% in the median and were mostly too high, most of all in the magnets Fe and FeSn, at 1.7 and 2.6 times the measured."}, "notes": ["BoltzTraP2 interpolated the bands from 314 irreducible k-points. The sums over the Fermi surface are at 300 K, without spin–orbit coupling, averaged over magnetic domains. The plasma frequency is Drude's, unscreened. All electrons are taken to have one mean free path λ, which isn't calculated. Correlations that make electrons heavier are left out.", "These are the figures of the magnetic order that is given, and can change much with that order.", "The remaining notes are on the crystal's structure and ground state.", "A non-collinear magnetic order, of which none was calculated, may be lower.", "r²SCAN can give a metal moments that are too large, or that the real one lacks, and can choose the wrong order.", "r²SCAN's large moments on Mn made several metals' volumes over 5% too large in our tests."], "caution": "The crystal's structure or ground state is in some doubt; see the notes after the results.", "values": {"plasma_frequency_eV": 3.67, "rms_fermi_velocity_1e5_m_per_s": 4.59, "resistivity_times_mean_free_path_1e-16_ohm_m2": 17.9, "lowest_plasma_frequency_eV": 2.03, "highest_plasma_frequency_eV": 4.64, "resistivity_times_mean_free_path_along_best_axis_1e-16_ohm_m2": 12.0, "resistivity_times_mean_free_path_along_worst_axis_1e-16_ohm_m2": 48.4}, "structure": {"cell": {"a": 2.831, "b": 3.739, "c": 8.191}, "sites": [["Mn", "2a", 0, 0, 0], ["Pt", "2a", 0, 0, 0.3357], ["Zn", "2a", 0, 0, 0.6711]], "relaxed_in": "r²SCAN", "starting_structure": "a calculated one from the Alexandria database"}, "ground_state": {"method": "r²SCAN", "program": "dft", "energy_above_hull_meV_per_atom": 36, "magnetic_order": "antiferromagnetic"}, "notes_on_the_results": {"notes": ["The plasma frequency is 4.64 eV along b, 3.86 along c and 2.03 along a, with a root mean square of 3.67. On their own k-mesh, these sums have 0.35 states per eV and atom at the Fermi level.", "The resistivity times λ is 12.0 × 10⁻¹⁶ Ω m² along b, 15.8 along c and 48.4 along a, with a harmonic mean of 17.9.", "The remaining notes are on the crystal's structure and ground state.", "In its magnetic order, a distortion strains the crystal by up to 0.4% and shifts atoms by up to 0.03 Å, which is averaged out in the structure that is given."]}, "run_times": {"this_property": ["r²SCAN single point with band energies, 3 runs (12 atoms, 1,152 k-points, spin-polarised): from 59 s (bands at 124 k-points) to 87 s (bands at 320 k-points) on 16 vCPUs (AMD EPYC), summing to 3.8 min.", "BoltzTraP2, band interpolation and Boltzmann transport, 2 runs (12 atoms, 12 bands): 6 s (124 irreducible k-points) and 6 s (314 irreducible k-points) on 4 vCPUs (AMD EPYC).", "Together these used 61 vCPU-minutes."]}}